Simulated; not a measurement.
{"material": "amorphous SiO₂/largely crystalline HfO₂ with an oxide layer of 50% Ba and 50% Rb", "family": "dipole layers between amorphous silica and largely crystalline hafnia", "design": {"dopant": "Ba", "codopant": "Rb", "share": 50}, "added_cations_1e14_per_cm2": {"Ba": 3.63, "Rb": 3.63}, "method": "Learned potentials made this structure. NEP89 quenched the two films, and PET-MAD relaxed them, and then, with every mass set to 25 u, melted the middle of the stack at 5000 K, held it at 3200 K for 4.5 ps, cooled it to 1400 K in 9 ps and then to 100 K, and relaxed it. r²SCAN at 500 eV (PAW, Γ point, dipole correction) then relaxed it for up to 12 steps, towards 0.12 eV/Å. Atoms tagged 0 stayed where the potentials put them, and those tagged 2 moved as one body. The undoped stacks' and crystalline oxides' values were calculated beforehand in the DFT code, with the same PAW files. A threshold shift is the vacuum step of a blank, which is the same stack with a layer of HfO₂, less this stack's.", "check_against_measurements": "This method missed its check: for six elements, differences between mean shifts were 0.32 V off, where 0.25 was allowed and predicting no change gives 0.44. That supports a large change's direction, and not its size. The other quantities are unchecked. No measured shift was compared for Ba. No measured shift was compared for Rb.", "limits": "There is no silicon channel, gate metal or fixed charge, and the layer was put at the interface by hand. The potentials have no explicit long-range electrostatics. PET-MAD's energies favour large dipoles more than r²SCAN's do, so it probably exaggerates differences between layers. The slab's free faces can set its gap. The melt's height is fixed by an assumed volume for each oxide, which the added thickness mostly repeats.", "note": "This is one small glass. Its step scatters from glass to glass by 0.6 to 1.2 V, depending on the layer, so only the mean of many is a prediction. A state's shares are as the DFT code divides it among the atoms, and another division would give other shares.", "zero_of_the_shifts": "The blank only adds HfO₂ to HfO₂, which should shift nothing, yet its vacuum step lies 0.26 ± 0.05 V from that of the stack with no layer, for an unknown cause. So the zero of these shifts is unsure by about that much, and those from the blank were mostly more negative than the measured ones.", "threshold_shift_of_all_cells_V": {"mean": -1.64, "standard_error": 0.106, "cells": 126, "mean_from_the_stack_with_no_layer": -1.378}, "r2SCAN": {"vacuum_step_hafnia_less_silica_eV": -1.0, "slab_gap_eV": 3.757, "highest_filled_state_shares": {"O": 0.94, "Si": 0.0, "Hf": 0.02, "Ba": 0.01, "Rb": 0.03}, "lowest_empty_state_shares": {"O": 0.39, "Si": 0.0, "Hf": 0.61, "Ba": 0.0, "Rb": 0.0}, "threshold_shift_V": -0.055, "largest_force_left_eV_per_angstrom": 0.117, "dopants": {"Ba": {"effective_coordination_number": 4.87, "oxygen_bond_angstrom": 2.603, "share_of_its_oxygens_on_Si": 0.32, "share_of_its_oxygens_on_Hf": 0.68}, "Rb": {"effective_coordination_number": 4.85, "oxygen_bond_angstrom": 2.937, "share_of_its_oxygens_on_Si": 0.62, "share_of_its_oxygens_on_Hf": 0.38}}, "Si_O_Si_bridges": 47, "oxygens_on_one_Si": 3, "O_O_bonds": 0}, "structure_from_the_learned_potentials": {"cell_angstrom": [10.5, 10.5, 30.0], "elements": "O Si O O O Si Si Si Si O O Si O O Si O O Si O O O Si O O O O O Si Si Si O O O O O Si O Si O Si O O O Si Si O O O Si Si O O Si O Si O O O O O O Si O O Si O O O O O O Si Hf O O Hf O Hf O Hf O O Hf O Hf O O O O O Hf Hf Hf O O Hf O O O Hf O Hf O Hf O O O O Hf Hf Hf Hf O Hf O O O Hf O O O O O Hf O Hf O O O O Hf O O O O Hf O O O O O Hf O O O O Ba Ba O Rb O Ba Ba Rb O Rb Rb O", "tags": "00010110100001111010110111100011010001011100000110011110100001100101011122221121112222111111222122112222111122111222211221212211111221112122221111111111111111", "positions_angstrom": [[9.705, 2.914, 5.482], [5.353, 4.503, 6.892], [2.316, 9.972, 6.006], [6.055, 3.788, 10.848], [0.91, 6.389, 7.822], [9.628, 6.79, 12.003], [5.104, 10.414, 12.003], [0.956, 6.766, 6.223], [2.023, 6.826, 13.248], [6.154, 0.969, 8.088], [7.594, 1.298, 5.92], [10.492, 2.656, 8.632], [0.578, 3.699, 7.536], [7.57, 8.66, 10.4], [4.927, 2.634, 11.045], [1.635, 7.315, 10.157], [1.794, 9.918, 10.493], [9.18, 1.547, 6.258], [5.108, 10.117, 10.372], [6.654, 5.392, 6.513], [1.054, 3.682, 11.903], [1.388, 8.518, 11.198], [1.204, 1.643, 9.01], [0.315, 0.376, 12.951], [8.264, 7.57, 12.731], [5.617, 1.531, 12.012], [9.248, 4.997, 12.189], [7.882, 5.614, 7.519], [3.874, 9.891, 6.543], [2.011, 6.292, 9.008], [0.382, 6.509, 13.154], [6.474, 6.274, 10.206], [5.508, 2.968, 6.375], [2.769, 5.634, 12.377], [10.183, 0.298, 5.909], [0.75, 9.684, 6.472], [4.953, 0.424, 5.84], [7.803, 7.184, 9.79], [9.308, 1.839, 7.857], [2.404, 4.428, 11.375], [9.926, 0.382, 10.317], [3.592, 3.334, 11.683], [0.666, 5.363, 5.4], [6.073, 1.426, 6.522], [3.725, 6.947, 6.705], [9.153, 5.271, 6.674], [5.13, 4.514, 8.514], [2.259, 4.877, 9.816], [9.931, 3.69, 11.513], [10.303, 4.247, 6.215], [4.221, 5.457, 6.248], [9.948, 3.502, 9.897], [0.791, 0.131, 9.441], [6.152, 9.25, 12.584], [6.317, 4.772, 9.6], [3.804, 10.355, 8.107], [9.268, 2.311, 12.091], [2.442, 7.147, 5.769], [4.506, 8.368, 6.468], [0.769, 9.697, 8.105], [0.193, 8.203, 6.006], [7.65, 8.942, 11.998], [8.348, 10.351, 12.363], [7.91, 7.113, 8.169], [4.909, 0.551, 9.057], [10.344, 8.332, 11.617], [7.689, 4.542, 8.74], [4.411, 1.977, 9.67], [3.37, 6.848, 8.302], [2.335, 8.212, 12.469], [9.158, 6.583, 10.402], [9.677, 0.692, 11.916], [0.892, 6.458, 24.162], [0.884, 2.456, 22.594], [0.892, 4.981, 22.778], [4.39, 1.204, 24.174], [7.767, 0.959, 19.13], [1.196, 2.493, 17.005], [2.642, 5.308, 24.594], [0.904, 2.262, 20.548], [6.598, 4.308, 16.287], [6.75, 7.146, 16.252], [6.14, 3.868, 23.068], [6.142, 0.056, 24.6], [0.889, 1.201, 24.174], [7.888, 10.235, 22.779], [5.031, 0.887, 19.238], [2.558, 3.702, 20.918], [2.67, 8.51, 20.766], [3.854, 6.139, 19.461], [7.098, 5.763, 17.482], [4.291, 2.263, 20.433], [7.891, 6.457, 24.164], [4.387, 7.705, 22.586], [0.89, 10.236, 22.772], [6.317, 10.06, 18.462], [2.639, 2.498, 24.548], [7.886, 2.458, 22.588], [9.742, 1.168, 20.697], [9.564, 10.308, 19.234], [6.143, 7.747, 24.542], [7.89, 1.206, 24.172], [4.391, 10.232, 22.785], [2.64, 3.866, 23.072], [9.669, 3.699, 20.988], [2.627, 1.37, 16.301], [0.225, 0.986, 18.072], [0.502, 8.864, 18.821], [6.14, 9.119, 23.07], [9.639, 9.122, 23.058], [7.953, 2.53, 20.389], [2.657, 4.7, 19.004], [9.123, 5.873, 17.584], [4.391, 6.452, 24.169], [2.634, 7.75, 24.539], [9.633, 2.502, 24.55], [7.886, 7.707, 22.579], [0.766, 7.708, 20.389], [4.18, 3.405, 18.864], [9.641, 5.312, 24.592], [4.39, 4.981, 22.779], [8.054, 3.906, 18.975], [9.641, 7.753, 24.529], [4.544, 7.725, 20.271], [4.387, 2.454, 22.589], [2.639, 9.118, 23.064], [2.304, 4.259, 17.068], [0.73, 3.486, 18.91], [9.456, 6.482, 20.542], [6.198, 8.879, 20.946], [7.846, 7.731, 20.42], [9.642, 0.058, 24.59], [6.141, 5.306, 24.592], [9.621, 8.996, 20.95], [2.49, 1.15, 20.28], [9.751, 4.969, 19.28], [2.636, 0.056, 24.593], [4.774, 8.719, 18.589], [7.89, 4.985, 22.777], [0.893, 7.707, 22.575], [6.137, 2.498, 24.543], [9.638, 3.87, 23.073], [6.121, 3.163, 20.954], [0.202, 3.051, 15.494], [2.477, 6.832, 14.752], [6.586, 6.566, 19.469], [5.055, 2.442, 16.763], [0.476, 5.624, 15.757], [1.107, 6.074, 19.265], [6.24, 5.725, 13.767], [3.87, 10.42, 12.961], [2.197, 1.63, 13.649], [2.647, 10.064, 18.234], [4.577, 8.712, 15.174], [6.304, 0.115, 16.647], [8.483, 8.998, 15.533], [8.235, 2.299, 14.812], [8.073, 8.919, 18.754]]}, "structure_after_r2SCAN": {"cell_angstrom": [10.5, 10.5, 30.0], "elements": "O Si O O O Si Si Si Si O O Si O O Si O O Si O O O Si O O O O O Si Si Si O O O O O Si O Si O Si O O O Si Si O O O Si Si O O Si O Si O O O O O O Si O O Si O O O O O O Si Hf O O Hf O Hf O Hf O O Hf O Hf O O O O O Hf Hf Hf O O Hf O O O Hf O Hf O Hf O O O O Hf Hf Hf Hf O Hf O O O Hf O O O O O Hf O Hf O O O O Hf O O O O Hf O O O O O Hf O O O O Ba Ba O Rb O Ba Ba Rb O Rb Rb O", "tags": "00010110100001111010110111100011010001011100000110011110100001100101011122221121112222111111222122112222111122111222211221212211111221112122221111111111111111", "positions_angstrom": [[9.705, 2.914, 5.482], [5.353, 4.503, 6.892], [2.316, 9.972, 6.006], [6.072, 3.739, 10.828], [0.91, 6.389, 7.822], [9.591, 6.744, 11.986], [5.118, 10.368, 11.979], [0.956, 6.766, 6.223], [1.915, 6.8, 13.303], [6.154, 0.969, 8.088], [7.594, 1.298, 5.92], [10.492, 2.656, 8.632], [0.578, 3.699, 7.536], [7.591, 8.636, 10.388], [4.91, 2.621, 11.049], [1.661, 7.305, 10.176], [1.781, 9.894, 10.489], [9.18, 1.547, 6.258], [5.16, 10.109, 10.347], [6.654, 5.392, 6.513], [1.043, 3.659, 11.906], [1.357, 8.502, 11.217], [1.204, 1.643, 9.01], [0.385, 0.279, 12.797], [8.233, 7.514, 12.706], [5.56, 1.513, 12.041], [9.206, 4.933, 12.174], [7.882, 5.614, 7.519], [3.874, 9.891, 6.543], [2.011, 6.292, 9.008], [0.291, 6.461, 13.158], [6.468, 6.254, 10.21], [5.508, 2.968, 6.375], [2.696, 5.633, 12.42], [10.183, 0.298, 5.909], [0.75, 9.684, 6.472], [4.953, 0.424, 5.84], [7.801, 7.158, 9.787], [9.308, 1.839, 7.857], [2.384, 4.438, 11.389], [9.895, 0.359, 10.253], [3.604, 3.37, 11.684], [0.666, 5.363, 5.4], [6.073, 1.426, 6.522], [3.725, 6.947, 6.705], [9.153, 5.271, 6.674], [5.13, 4.514, 8.514], [2.25, 4.876, 9.825], [9.92, 3.639, 11.516], [10.303, 4.247, 6.215], [4.221, 5.457, 6.248], [9.94, 3.484, 9.899], [0.792, 0.122, 9.435], [6.183, 9.238, 12.56], [6.317, 4.754, 9.599], [3.804, 10.355, 8.107], [9.276, 2.252, 12.084], [2.442, 7.147, 5.769], [4.506, 8.368, 6.468], [0.769, 9.697, 8.105], [0.193, 8.203, 6.006], [7.668, 8.908, 11.985], [8.377, 10.311, 12.343], [7.91, 7.113, 8.169], [4.909, 0.551, 9.057], [10.303, 8.276, 11.573], [7.689, 4.542, 8.74], [4.381, 1.958, 9.684], [3.37, 6.848, 8.302], [2.236, 8.19, 12.539], [9.141, 6.514, 10.387], [9.691, 0.646, 11.858], [0.886, 5.752, 23.942], [0.878, 1.75, 22.374], [0.886, 4.275, 22.558], [4.384, 0.498, 23.954], [7.746, 0.274, 18.977], [1.138, 1.858, 16.815], [2.636, 4.601, 24.374], [0.907, 1.6, 20.335], [6.584, 3.656, 16.073], [6.789, 6.506, 16.077], [6.134, 3.161, 22.848], [6.136, -0.65, 24.38], [0.882, 0.495, 23.954], [7.882, 9.528, 22.56], [5.014, 0.26, 18.966], [2.559, 3.032, 20.691], [2.653, 7.829, 20.537], [3.837, 5.517, 19.161], [7.091, 5.093, 17.281], [4.282, 1.608, 20.19], [7.884, 5.751, 23.944], [4.381, 6.999, 22.366], [0.884, 9.53, 22.552], [6.306, 9.41, 18.259], [2.633, 1.792, 24.328], [7.879, 1.751, 22.368], [9.761, 0.496, 20.488], [9.548, 9.646, 19.038], [6.137, 7.041, 24.322], [7.883, 0.5, 23.952], [4.385, 9.526, 22.565], [2.634, 3.159, 22.852], [9.668, 3.028, 20.764], [2.591, 0.781, 16.114], [0.147, 0.317, 17.809], [0.474, 8.189, 18.597], [6.134, 8.413, 22.85], [9.633, 8.416, 22.838], [7.948, 1.869, 20.181], [2.665, 4.047, 18.774], [9.127, 5.19, 17.359], [4.385, 5.746, 23.949], [2.628, 7.044, 24.319], [9.626, 1.795, 24.33], [7.88, 7.001, 22.359], [0.752, 7.037, 20.159], [4.208, 2.782, 18.647], [9.635, 4.606, 24.372], [4.383, 4.275, 22.559], [8.046, 3.231, 18.759], [9.634, 7.046, 24.309], [4.526, 7.069, 20.038], [4.381, 1.747, 22.369], [2.633, 8.412, 22.844], [2.298, 3.622, 16.839], [0.729, 2.824, 18.693], [9.445, 5.815, 20.313], [6.19, 8.204, 20.724], [7.835, 7.061, 20.202], [9.635, -0.649, 24.37], [6.134, 4.6, 24.372], [9.609, 8.32, 20.73], [2.472, 0.499, 19.968], [9.75, 4.3, 19.069], [2.63, -0.651, 24.373], [4.76, 8.082, 18.377], [7.884, 4.278, 22.557], [0.886, 7.0, 22.356], [6.131, 1.792, 24.323], [9.632, 3.163, 22.853], [6.116, 2.483, 20.734], [0.195, 2.496, 15.305], [2.308, 6.749, 14.823], [6.581, 5.892, 19.257], [5.024, 1.781, 16.538], [0.505, 5.065, 15.599], [1.094, 5.406, 19.039], [6.513, 5.15, 13.606], [3.871, 10.279, 12.905], [2.241, 1.506, 13.548], [2.606, 9.357, 17.909], [4.737, 8.219, 14.891], [6.352, -0.526, 16.452], [8.686, 8.268, 15.596], [8.21, 1.594, 14.846], [8.061, 8.252, 18.54]]}, "run_times": ["melt and quench of 2 cells with the learned potential PET-MAD, 64 runs (158 atoms): 2,030 to 7,822 s each on 4 vCPUs (AMD EPYC, Intel Xeon).", "r²SCAN relaxation, 126 runs (158 atoms): 132 to 1,208 s each on 16 vCPUs (AMD EPYC, Intel Xeon).", "HSE06 single point, 4 runs (158 atoms): 403 to 913 s each on 16 vCPUs (AMD EPYC, Intel Xeon)."]}